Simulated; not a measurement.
{"formula": "Zn2SnSiAs4", "space_group": "I-42m", "property": "piezoelectric response", "method": {"name": "r²SCAN, from the Berry phases and stresses of strained cells, the Born charges and the vibrations at Γ, at 0 K", "program": "dft", "known_error": "In our tests of r²SCAN on three crystals like wurtzite, d₃₃ was 2 to 20% from the measured one, and a soft crystal's coefficients, or those whose electrons' and atoms' parts largely cancel, can be much further off."}, "notes": ["The coefficients are the independent ones of one domain, in Voigt's notation, with x along a and y in the plane of a and b. e is for a held strain, and d for a free crystal.", "The values leave out spin–orbit coupling."], "caution": "Some of these results are doubtful; see the notes after them.", "structure": {"cell": {"a": 5.702, "c": 11.432}, "sites": [["Zn", "4d", 0, 0.5, 0.25], ["Sn", "2a", 0, 0, 0], ["Si", "2b", 0, 0, 0.5], ["As", "8i", 0.2297, 0.2297, 0.3697]], "relaxed_in": "r²SCAN", "starting_structure": "a calculated one from the Alexandria database"}, "values": {"largest_longitudinal_e_C_per_m2": 0.06, "largest_longitudinal_d_pC_per_N": 0.6, "largest_shear_d_pC_per_N": 1.9, "size_of_hydrostatic_d_pC_per_N": 0.0, "largest_longitudinal_g_mV_m_per_N": 4.5, "largest_thickness_coupling_k2_percent": 0.0, "largest_shear_thickness_coupling_k2_percent": 0.1, "largest_clamped_film_e31f_C_per_m2": 0.1, "largest_harvesting_figure_GPa": 0.1, "e_C_per_m2": {"e14": 0.1, "e36": -0.04}, "d_pC_per_N": {"d14": 1.9, "d36": -0.7}, "elastic_constants_GPa": {"C11": 107, "C12": 51.5, "C13": 51.2, "C33": 107, "C44": 53.4, "C66": 55.0}}, "ground_state": {"method": "r²SCAN", "program": "dft", "energy_above_hull_meV_per_atom": 15, "magnetic_order": "none"}, "notes_on_the_results": {"notes": ["The longitudinal e is largest in size along (x, y, z) = (0.58, 0.58, 0.58), at +0.06 C/m². Of that, +0.75 comes from the electrons with the atoms held, and −0.69 from the atoms' shifts.", "A plate's most nearly longitudinal thickness vibration has a coupling k² of under 0.1%, however the plate is cut. A shear thickness vibration's k² is up to 0.1%, with the normal along the lattice's [110]. Its motion is along (x, y, z) = (0.00, 0.00, 1.00), with an e of 0.10 C/m² in size and a stiffness at zero field of 53.4 GPa. The static permittivity along that normal is 15.1.", "In a film that its substrate holds in the plane, the transverse coefficient e₃₁,f, which is the charge on its faces for a stretch in the plane, is up to 0.10 C/m² in size, with the film's normal along a. With that normal, e₃₁,f is −0.10 C/m² for a stretch along (x, y, z) = (0.00, 0.71, −0.71), against +0.10 for one across that. Of the −0.10, −0.68 comes from the electrons with the atoms held, and +0.58 from the atoms' shifts. The harvesting figure e₃₁,f²/ε is up to 0.1 GPa, with the normal along a, where the film's relative permittivity is 15.1.", "In size, the largest longitudinal d is 0.6 pC/N, along (x, y, z) = (0.58, 0.58, 0.58). The largest voltage coefficient g of a plate with electrodes on its faces, which is d over the free crystal's permittivity, both along its normal, is 4.5 mV m/N, along (x, y, z) = (0.58, 0.58, 0.58). The largest shear coefficient of any cut is 1.9 pC/N in size, with the field along a, and the shear in the plane normal to the field. The crystal isn't polar, so an equal pressure on all sides gives no polarisation.", "The electrons' and the atoms' parts largely cancel, so e and the figures that follow from it are rough.", "The remaining notes are on the crystal's structure and ground state.", "In r²SCAN, a gap as narrow as this crystal's is often half the real one, or less."]}, "run_times": {"this_property": ["r²SCAN DFPT Γ-point phonons, permittivity and Born charges with their ground state (8 atoms, 200 k-points, further k-points of its own for the field's response): 1.8 min on 16 vCPUs (AMD EPYC).", "r²SCAN single point with Berry-phase polarisation, 3 runs (8 atoms, 8×8×8 k-mesh): 76 s to 1.7 min each on 4 vCPUs (AMD EPYC), summing to 4.7 min.", "r²SCAN single point with Berry-phase polarisation, 2 runs (8 atoms, 8×8×8 k-mesh): 45 to 48 s each on 16 vCPUs (AMD EPYC).", "Together these used 72 vCPU-minutes."]}}